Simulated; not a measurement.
{"step": "CH2C(O)CHC(CH)O* → CH2C(O)CHC(C)O* + H*", "face": "Ru(10-11)", "about": "Part of a network of reactions for the thermal atomic layer deposition of Ru on itself. The slab was cut from the crystal at rev-vdW-DF2's lattice (a = 2.711, c = 4.276 Å), and is 6.5 Å thick, with its lowest 50% of atoms held. In rev-vdW-DF2 its surface energy is 10% above that of the lowest face that was tried, (0001). In rev-vdW-DF2's tests of this slab with Cl, CO and an adatom, a finer k-mesh than the energies' moved an energy of adsorption by up to 0.02 eV (1.0%), a wider cell (where the site was the same) by 0.008 eV (0.4%), and more held layers by 0.09 eV (4.8%), where the percentages are of those energies' mean size.", "method": "Plane-wave PAW DFT in our DFT code. rev-vdW-DF2 made the structures and vibrations, from starts that learned potentials proposed, and r²SCAN+rVV10, optB88-vdW and RPBE are single points on those structures. optB88-vdW is close kin to rev-vdW-DF2, so their agreement shows little, and RPBE has no dispersion, so it binds large fragments too weakly. A star marks what is adsorbed. Each fragment is alone in its cell on a clean face, where a film that grows is crowded and rough. Energies are electronic, with no zero-point energy unless they say so. The slab is Ru56, with its lowest 28 atoms held, in a cell of 0.93 nm² by 22.5 Å, with a dipole correction. Its k-mesh is 2×2 shifted for structures and 3×3 for energies, which are extrapolated from a Gaussian smearing of 0.2 eV. Each energy had a search for lower electronic states. rev-vdW-DF2's also tested for a magnet, and the other methods have spin only where it found one. Wavenumbers are with the slab held still, so by the reduced mass the stretch of a bond to one of its atoms is too low, by up to about half where that atom is much the lighter. Reactants and products are each at their lowest found, and apart, from runs that aren't among those timed here. Atoms count as bonded within 1.22 times the sum of their covalent radii plus 0.1 Å, and hollows of different stacking aren't told apart.", "search": "The learned potential PET-MAD began 18 scans and 40 guesses with the bonds half made, and refined the lowest, which it also tried at 24 other places. Another learned potential climbed from 32 copies of the lowest tops. DFT tried 4 of the lowest paths, and a lower one may exist. Moves between sites and conformers are taken to be faster than the step. One calculator jumped between all these structures, which is the likely cause of any warning on its trajectory's energy.", "known_errors": ["Against 15 barriers of small molecules on Ru, Rh, Ir and NiAl, derived from measurements (three are those of functionals that match molecular beams, one of them RPBE), the mean absolute error was 0.41 eV (46% of the mean size) in rev-vdW-DF2, 0.50 (55%) in r²SCAN+rVV10, 0.35 (39%) in optB88-vdW and 0.16 (18%) in RPBE. On average rev-vdW-DF2 put the 7 from the gas 0.56 eV (77%) too low, the 5 splittings on the surface 0.29 eV (31%) too low and the 3 recombinations 0.28 eV (22%) too high. In rev-vdW-DF2, 29 differences between them of over 0.2 eV (0.87 on average) were 58% off, and 86% had the right sign. So rev-vdW-DF2 missed our pass mark (0.2 eV and 25%, with differences under 50% off and 85% right in sign). RPBE met it. Trends between faces are barely tested. No measured case had a halogen, a precursor or a large ligand, or was on Mo or a silicide.", "A random 162 steps were searched again on PET-MAD alone, about three times as hard and from another seed. In rev-vdW-DF2 its top was over 0.1 eV lower (about 14% of a typical barrier) in 24, and that much higher in 11. Only 10 of the lower ones were converged saddles that lead to the products, and those were at most 0.5 eV lower.", "As a test of the program alone, VASP made r²SCAN+rVV10 single points on the same structures for 1099 steps of smaller fragments without spin. Its barriers differed from our DFT code's by a mean 0.004 eV (0.6% of their mean size), and by at most 0.03."], "outcome": "The top is a saddle that was converged on DFT's forces, with a negative curvature along its mode. DFT relaxations from its two sides gave the structures before and after it. Those could stop at 0.05 eV/Å, so either may be a shelf and no true minimum.", "top_above_the_reactants_eV": {"rev-vdW-DF2": 0.46, "r²SCAN+rVV10": 0.46, "optB88-vdW": 0.49, "RPBE": 0.21, "range": "0.28 eV, 69% of their mean size (0.03 eV without RPBE)"}, "reaction_energy_eV": {"rev-vdW-DF2": -0.41, "r²SCAN+rVV10": -0.53, "optB88-vdW": -0.31, "RPBE": -0.37, "range": "0.22 eV, 54% of their mean size (0.22 eV without RPBE)", "signs": "agree"}, "rates": {"about": "By transition-state theory, at kT/h over the highest in free energy of the top and the two sides, with no tunnelling, diffusion or count of equivalent paths. Where two fragments meet, a constant is per site, and is to be multiplied by both coverages. The adsorbate's atoms vibrate harmonically on a rigid slab, with imaginary modes and those under 50 cm⁻¹ raised to that, which understates the entropy of what is loosely bound.", "°C": [200, 300, 400], "forward": {"rev-vdW-DF2_zero_point_change_to_the_top_eV": -0.11, "rev-vdW-DF2_prefactor_over_the_top_at_300_°C_per_s": "1.6e+13", "log10_rate_constant_per_s": {"rev-vdW-DF2": [9.4, 10.2, 10.7], "r²SCAN+rVV10": [9.4, 10.1, 10.6], "optB88-vdW": [9.1, 9.9, 10.5], "RPBE": [12.1, 12.3, 12.5], "range": [3.0, 2.4, 2.0], "range_without_RPBE": [0.3, 0.3, 0.2]}}, "backward": {"rev-vdW-DF2_zero_point_change_to_the_top_eV": -0.01, "rev-vdW-DF2_prefactor_over_the_top_at_300_°C_per_s": "1.6e+13", "log10_rate_constant_per_s": {"rev-vdW-DF2": [3.9, 5.6, 6.8], "r²SCAN+rVV10": [2.6, 4.5, 5.9], "optB88-vdW": [4.7, 6.3, 7.3], "RPBE": [7.0, 8.2, 9.0], "range": [4.4, 3.7, 3.1], "range_without_RPBE": [2.1, 1.8, 1.4]}}}, "in_rev-vdW-DF2": {"apart": {"CH2C(O)CHC(CH)O*": "C to 2 Ru (×2); O to 1 Ru; C to 1 Ru (×3); O to 2 Ru", "CH2C(O)CHC(C)O*": "C to 4 Ru; C to 1 Ru (×4); O to 2 Ru (×2)", "H*": "H to 3 Ru"}, "along_the_path": {"before": {"eV_against_the_top_on_the_structures_mesh": -0.31, "parting_C1–H2_Å": 1.11, "bonded": "C to 2 Ru (×2); O to 1 Ru (×2); C to 1 Ru (×2)"}, "top": {"eV_against_the_top_on_the_structures_mesh": 0.0, "parting_C1–H2_Å": 1.53, "bonded": "C to 4 Ru; H to 1 Ru; C to 2 Ru; O to 1 Ru (×2); C to 1 Ru (×2)"}, "after": {"eV_against_the_top_on_the_structures_mesh": -0.7, "parting_C1–H2_Å": 3.14, "bonded": "C to 4 Ru; H to 3 Ru; C to 2 Ru; O to 1 Ru (×2); C to 1 Ru (×2)"}}, "at_the_top": {"bonds_to_the_slab_Å": {"C1–Ru(s)": [2.01, 2.07, 2.37, 2.49], "H2–Ru(s)": [1.67], "C3–Ru(s)": [2.37, 2.4], "O4–Ru(s)": [2.08], "C5–Ru(s)": [2.22], "C8–Ru(s)": [2.19], "O11–Ru(s)": [2.02]}, "own_bonds_Å": {"C1–C3": 1.46, "C3–O4": 1.32, "C3–C5": 1.45, "C5–C7": 1.46, "C7–C8": 1.44, "C7–O11": 1.32}, "bader_charge_e": -1.38, "bader_charges_e": {"C1": -0.47, "C3": 0.63, "O4": -1.01, "C5": -0.13, "C7": 0.63, "C8": -0.16, "O11": -1.04}, "work_function_eV": {"clean": 5.2, "with_it": 5.09}, "d_band_centre_of_the_bonded_atoms_when_clean_eV": -1.38, "largest_move_of_a_slab_atom_Å": 0.15, "wavenumbers_cm-1": "774i 126 143 178 257 296 328 360 372 384 388 489 547 558 602 622 676 682 841 885 889 963 1015 1152 1227 1249 1311 1383 1413 1813 3013 3030 3097", "structure_Å": "C1 0.00 0.00 0.98; H2 1.15 -0.90 1.41; C3 0.00 1.20 1.82; O4 -1.17 1.73 2.12; C5 1.17 2.04 2.00; H6 0.91 3.03 2.37; C7 2.60 1.72 2.09; C8 3.51 2.82 2.25; H9 3.12 3.73 2.71; H10 4.52 2.54 2.57; O11 3.05 0.48 2.04; Ru(s) 1.13 1.71 -0.20; Ru(s) 1.16 -1.08 -0.25; Ru(s) -1.57 1.70 0.07; Ru(s) -1.50 -1.08 0.06; Ru(s) 3.45 3.09 0.08; Ru(s) 3.46 0.28 0.08"}}, "run_times": ["a search for a fragment's poses with the learned potential PET-MAD (67 atoms): 407 s on 16 vCPUs (AMD EPYC).", "a search for a step's saddles with the learned potential PET-MAD (67 atoms): 645 s on 16 vCPUs (Intel Xeon).", "rev-vdW-DF2 search for a saddle and its ends in our DFT code, with the learned potential PET-MAD choosing the steps, 2 runs (67 atoms): 970 to 1,357 s each on 16 vCPUs (Intel Xeon).", "rev-vdW-DF2 relaxation of a slab in our DFT code (56 atoms): 27 s on 16 vCPUs (AMD EPYC).", "rev-vdW-DF2 single point on a slab in our DFT code, with a search for lower electronic states, 3 runs (56 to 67 atoms): 19 to 366 s each on 16 vCPUs (AMD EPYC, Intel Xeon).", "r²SCAN+rVV10 single point on a slab in our DFT code, with a search for lower electronic states, 2 runs (56 to 67 atoms): 133 to 134 s each on 16 vCPUs (AMD EPYC).", "optB88-vdW single point on a slab in our DFT code, with a search for lower electronic states, 2 runs (56 to 67 atoms): 45 to 47 s each on 16 vCPUs (AMD EPYC).", "RPBE single point on a slab in our DFT code, with a search for lower electronic states, 2 runs (56 to 67 atoms): 42 to 65 s each on 16 vCPUs (Intel Xeon).", "searches for saddles and their ends with a learned potential, and not DFT (67 atoms): 19 s on one shared H100.", "rev-vdW-DF2 force constants of an adsorbate by finite differences in our DFT code, 2 runs (67 atoms): 302 to 478 s each on 16 vCPUs (AMD EPYC, Intel Xeon)."]}